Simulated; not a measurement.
{"case": "As in place of Si at the interface of WSi₂(110) on Si(111)", "method": "The results below are calculated by density functional theory, and not measured. Each follows the name of its functional. The learned potential PET-MAD relaxed 246 starting structures. From its lowest and displacements of the best, r²SCAN in our DFT code (PAW, 500 eV, Gaussian smearing of 0.1 eV) relaxed 23 to 0.02 eV/Å on a shifted 3×3 k-mesh, and gave the listed sites' values on 6×6. The slab has a dipole correction. Its two ends are held, at the distance that PET-MAD's relaxation or else the clean cell gave, unless r²SCAN's stress across it was over 0.3 GPa and so reset that. HSE06, also in our DFT code, ran on the whole cell at r²SCAN's structures. Its value is its difference from r²SCAN on 4×4, added to r²SCAN's. Taking that on 3×3 instead moves the energies and shifts that are given by up to 0.02 eV. For 4 of HSE06's sites our DFT code warned that a state with a gap or unpaired electrons might lie lower, which wasn't pursued. Band edges are the bulk crystal's in the same functional, placed in the cell by the potential at its atoms. For the lower density, only each region's lowest site, and any undistorted rival of a distorted one, were relaxed again by r²SCAN in a wider cell, with spin where they had it and values on 3×3. The meshes leave a change of under about 0.03 eV between the densities unresolved. A site has spin only where a moment is given. Nothing has spin–orbit coupling.", "check_against_measurements": "This method failed its check against measurements: r²SCAN missed 14 segregation and partition energies at silicides and germanides by 0.46 eV (root mean square), against 0.28 eV for guessing zero, though nearly all of those rest on one study each and about half weren't at equilibrium. Its shifts at the lowest site missed 22 measured changes in the effective barrier, mostly at unknown densities of dopant, by 0.26 eV, against 0.29 eV for guessing no change, and had the right sign for only 11 of the 15 that were 0.1 eV or more. No measurement tested the segregation energy from the semiconductor's interior, which site is lowest, the barriers themselves, or any value in HSE06 or at the lower density.", "numerical_checks": "In 24 cases at contacts, r²SCAN single points in VASP came within 0.08 eV of our DFT code's for one segregation energy each and any shift, and a finer k-mesh moved those by up to 0.04 eV. A longer search found no lower site for that energy but for a form of Se in Si that only a dense sheet can take. A slab thinner by a fifth moved four dopants' energies at one contact by up to 0.07 eV from the semiconductor's interior and 0.13 eV from the metal's.", "limits": "This is one ordered interface at 0 K, with one dopant atom in each cell. It has no steps, dislocations, vacancies, clusters or second phases, which can dominate a real sample, and nothing tests whether so much of the dopant would dissolve.", "interface": "Calculated figures here are r²SCAN's, unless another method is named. WSi₂ (C11b, space group I4/mmm, with a = 3.21 and c = 7.80 Å before straining) is laid with its (110) face on Si(111), and its [0 0 1] direction along the semiconductor's [1 −1 0]. The semiconductor has r²SCAN's own lattice, and the contact is strained to fit it, by −1.3% along that direction and −2.1% across it. That leaves it under a mean compression of 7.7 GPa, which a relaxed film lacks. That stress raises a dopant's energy inside the contact by about 0.24 eV for each 5 Å³ that it adds, and does the opposite for one that shrinks the crystal. This orientation was picked because it fits a small cell, and needn't be the one in which a real film grows. The Si ends in a plane of 4 Si, with 1 bond between those atoms. The next plane has 1 Si, and the one over it 6 Si and 3 W. At the interface, 1 Si lies off the contact's own sites, and is counted with it. The bonds from the semiconductor to the contact, up to 1.2 times the sum of the covalent radii, are 4 Si–W of 2.58 to 2.68 Å and 3 Si–Si of 2.31 to 2.55 Å. The slab has 29 Å of the semiconductor under 16 Å of the contact. The contact's far face is held on the strained crystal's sites, and is bare. Hydrogen closes every bond of the semiconductor's far face. The learned potential PET-MAD searched over where each crystal ends and how the two lie, with single atoms of W and Si added or removed, and r²SCAN relaxed 7 of its lowest structures. The lowest of those was taken. Short anneals with that potential then found no lower arrangement of the same atoms. The search may have missed a lower structure, and kept only abrupt ones, so any mixing or further reaction of the two crystals is left out. The structure wasn't compared with a measured one.", "definitions": "The segregation energy is that of the cell with As on the lowest site found at the interface, less that with it on the lowest found in one side's interior, both in place of Si. It is negative where the dopant prefers the interface, which reaches from about 3.9 Å under the boundary to 3.3 Å over it. The boundary is the height at which Si, below, meets WSi₂. The energies in sites count from that lowest site at the interface. Every cell is neutral and has one dopant, so in an interior too the dopants form a sheet. Its carriers can pass to the other side, 1 to 2 nm away, so that reference isn't a bulk crystal's at a set Fermi level. The shift is the doped cell's barrier for electrons less the clean cell's, from the electrostatic potential at the deep atoms of each side, so that it includes any band bending in the first 1 to 2 nm. The barrier for holes changes by as much the other way. A barrier lies between the Fermi level and a band edge of bulk Si, and is negative where the Fermi level is in that band. As was also tried in place of W or as an interstitial, with DFT only where the potential put that near the lowest. Sites that replace different atoms are compared at the chemical potentials that the crystals Si and WSi₂ set.", "warnings": ["Some of these results are doubtful; see the notes after them."], "dopant_density_in_1e14_per_cm2": 1.95, "segregation_energy_eV": {"from the interior of Si": {"r2SCAN": -0.59, "HSE06": -0.63}, "from the interior of WSi₂": {"r2SCAN": -1.51, "HSE06": -1.43}}, "electron_barrier_shift_eV": {"r2SCAN": -0.26, "HSE06": -0.33}, "lowest_site_at_the_interface": {"relaxed_in": "r2SCAN", "place": "the second atomic layer of Si", "sort": "in place of Si", "height_over_the_boundary_A": -1.4, "neighbours": "4 Si at 2.34 to 2.63 Å", "replaces_atom": 83}, "partition_energy_eV": {"inside WSi₂ less inside Si": {"r2SCAN": 0.93, "HSE06": 0.8}}, "barriers_eV": {"r2SCAN": {"clean": {"for electrons": 0.31, "for holes": 0.47}, "doped": {"for electrons": 0.05, "for holes": 0.73}}, "HSE06": {"clean": {"for electrons": 0.44, "for holes": 0.72}, "doped": {"for electrons": 0.11, "for holes": 1.05}}}, "at_a_lower_density_in_r2SCAN": {"dopant_density_in_1e14_per_cm2": 0.49, "segregation_energy_eV": {"from the interior of Si": -0.64, "from the interior of WSi₂": -1.5}, "electron_barrier_shift_eV": -0.12, "neighbours_at_the_interface": "4 Si at 2.35 to 2.62 Å"}, "sites": [{"relaxed_in": "r2SCAN", "place": "the interior of Si", "sort": "in place of Si", "height_over_the_boundary_A": -16.2, "neighbours": "4 Si at 2.43 to 2.45 Å", "replaces_atom": 35, "counts_as_the_interface": false, "energy_eV": {"r2SCAN": 0.59, "HSE06": 0.63}, "raises_the_upper_ends_levels_against_the_lowers_by_eV": {"r2SCAN": 0.4}}, {"relaxed_in": "r2SCAN", "place": "the sixth atomic layer of Si", "sort": "in place of Si", "height_over_the_boundary_A": -7.6, "neighbours": "4 Si at 2.42 to 2.45 Å", "replaces_atom": 67, "counts_as_the_interface": false, "energy_eV": {"r2SCAN": 0.55}, "raises_the_upper_ends_levels_against_the_lowers_by_eV": {"r2SCAN": 0.33}}, {"relaxed_in": "r2SCAN", "place": "the third atomic layer of Si", "sort": "in place of Si", "height_over_the_boundary_A": -3.5, "neighbours": "4 Si at 2.41 to 2.49 Å", "replaces_atom": 74, "counts_as_the_interface": true, "energy_eV": {"r2SCAN": 0.46, "HSE06": 0.47}, "electron_barrier_shift_eV": {"r2SCAN": -0.28, "HSE06": -0.39}}, {"relaxed_in": "r2SCAN", "place": "the second atomic layer of Si", "sort": "in place of Si", "height_over_the_boundary_A": -1.5, "neighbours": "4 Si at 2.35 to 2.66 Å", "replaces_atom": 79, "counts_as_the_interface": true, "energy_eV": {"r2SCAN": 0.15}, "electron_barrier_shift_eV": {"r2SCAN": 0.03}}, {"relaxed_in": "r2SCAN", "place": "the second atomic layer of Si", "sort": "in place of Si", "height_over_the_boundary_A": -1.4, "neighbours": "4 Si at 2.34 to 2.63 Å", "replaces_atom": 83, "counts_as_the_interface": true, "energy_eV": {"r2SCAN": 0.0, "HSE06": 0.0}, "electron_barrier_shift_eV": {"r2SCAN": -0.26, "HSE06": -0.33}}, {"relaxed_in": "r2SCAN", "place": "the second atomic layer of Si", "sort": "in place of Si", "height_over_the_boundary_A": -1.2, "neighbours": "4 Si at 2.42 to 2.52 Å", "replaces_atom": 75, "counts_as_the_interface": true, "energy_eV": {"r2SCAN": 0.18}, "electron_barrier_shift_eV": {"r2SCAN": -0.28}}, {"relaxed_in": "r2SCAN", "place": "the second atomic layer of Si", "sort": "in place of Si", "height_over_the_boundary_A": -1.2, "neighbours": "4 Si at 2.40 to 2.51 Å", "replaces_atom": 71, "counts_as_the_interface": true, "energy_eV": {"r2SCAN": 0.11, "HSE06": 0.1}, "electron_barrier_shift_eV": {"r2SCAN": -0.28, "HSE06": -0.38}}, {"relaxed_in": "r2SCAN", "place": "the first atomic layer of Si", "sort": "in place of Si", "height_over_the_boundary_A": -0.4, "neighbours": "3 Si at 2.35 to 2.47 Å and 1 W at 2.67 Å", "replaces_atom": 80, "counts_as_the_interface": true, "energy_eV": {"r2SCAN": 0.26}, "electron_barrier_shift_eV": {"r2SCAN": -0.26}}, {"relaxed_in": "r2SCAN", "place": "the interior of WSi₂", "sort": "in place of Si", "height_over_the_boundary_A": 8.9, "neighbours": "5 W at 2.56 to 2.63 Å and 3 Si at 2.61 to 2.62 Å", "replaces_atom": 127, "counts_as_the_interface": false, "energy_eV": {"r2SCAN": 1.51, "HSE06": 1.43}}], "change_in_an_electrons_potential_energy": {"about": "In r²SCAN, with the dopant on that lowest site: the median over the other atoms in slices of 4 Å, against the deep atoms of Si.", "height_over_the_boundary_A": [-29, -26, -22, -17, -13, -10, -6, -2, 2, 6, 10, 15], "eV": [0.0, 0.0, 0.0, 0.0, -0.01, -0.01, -0.03, -0.03, 0.18, 0.19, 0.24, 0.27]}, "structures": {"about": "Cartesian positions in Å, both relaxed in r²SCAN. The doped one has the lowest site at the interface, and began from PET-MAD's relaxed structure. Atoms count from 1.", "cell": [[7.6993, 0.0, 0.0], [-3.8496, 6.6678, 0.0], [0.0, 0.0, 59.8041]], "boundary_z": 37.51, "held_atoms": [1, 2, 8, 9, 15, 16, 22, 23, 29, 30, 31, 32, 119, 120, 121, 122, 123, 124, 131, 132, 133, 134, 135, 136, 143, 144, 145, 146, 147, 148], "clean": ["Si -1.917 3.328 7.995", "Si 0.008 4.440 8.755", "Si 0.008 4.440 11.109", "Si 1.932 5.551 11.896", "Si 1.933 5.552 14.252", "Si -3.842 6.663 15.039", "Si -3.842 6.663 17.396", "Si -3.842 6.662 7.995", "Si 1.932 1.106 8.755", "Si 1.933 1.106 11.110", "Si 3.857 2.218 11.896", "Si 3.858 2.218 14.252", "Si -1.917 3.329 15.039", "Si -1.917 3.329 17.396", "Si 1.932 3.329 7.995", "Si 3.857 4.440 8.755", "Si 3.858 4.440 11.109", "Si -1.917 5.551 11.896", "Si -1.917 5.551 14.253", "Si 0.007 6.663 15.038", "Si 0.007 6.663 17.396", "Si 0.008 6.662 7.995", "Si 5.782 1.106 8.755", "Si 5.782 1.106 11.109", "Si 0.008 2.217 11.896", "Si 0.008 2.218 14.253", "Si 1.932 3.329 15.038", "Si 1.933 3.330 17.395", "H -1.917 3.329 6.500", "H -3.842 6.662 6.500", "H 1.932 3.328 6.500", "H 0.008 6.662 6.501", "Si 1.932 1.108 18.181", "Si 1.932 1.109 20.538", "Si 3.856 2.219 21.325", "Si 3.856 2.220 23.683", "Si -1.920 3.335 24.466", "Si -1.922 3.340 26.822", "Si 0.005 4.444 27.613", "Si 0.004 4.445 29.971", "Si 1.911 5.591 30.746", "Si 0.008 4.441 18.181", "Si 0.008 4.441 20.538", "Si 1.933 5.551 21.326", "Si 1.934 5.550 23.684", "Si -3.841 6.664 24.466", "Si -3.839 6.664 26.823", "Si 1.939 1.096 27.619", "Si 1.947 1.082 29.980", "Si 3.867 2.220 30.745", "Si 5.781 1.107 18.183", "Si 5.781 1.106 20.540", "Si 0.006 2.219 21.325", "Si 0.005 2.219 23.682", "Si 1.929 3.327 24.472", "Si 1.927 3.322 26.831", "Si 3.845 4.443 27.612", "Si 3.831 4.445 29.969", "Si -1.938 5.519 30.772", "Si 3.857 4.441 18.181", "Si 3.858 4.441 20.538", "Si -1.917 5.554 21.322", "Si -1.915 5.556 23.678", "Si 0.010 6.665 24.467", "Si 0.015 6.665 26.824", "Si 5.789 1.119 27.599", "Si 5.799 1.132 29.952", "Si 0.038 2.221 30.750", "Si 1.887 5.627 33.102", "Si 3.840 6.669 33.913", "Si 0.003 0.014 36.265", "Si 1.736 1.448 37.127", "Si 3.879 2.216 33.101", "Si -1.852 3.227 33.946", "Si 5.869 3.005 36.316", "Si -1.022 5.406 37.786", "Si -1.982 5.466 33.137", "Si -0.116 6.657 33.881", "Si 3.622 0.244 36.222", "Si 5.636 0.777 37.225", "Si 0.079 2.212 33.105", "Si 1.988 3.411 33.840", "Si 2.189 3.600 36.156", "Si 4.218 4.480 37.154", "W 4.984 4.603 39.635", "Si 6.257 2.342 39.584", "Si 7.537 0.152 39.631", "W -0.789 5.693 41.884", "Si 0.506 3.461 41.922", "Si 1.779 1.257 41.906", "W 4.990 0.140 44.168", "Si 2.429 4.581 44.174", "Si 3.705 2.371 44.167", "W 4.986 0.156 39.662", "Si 2.445 4.592 39.517", "Si 3.716 2.389 39.593", "W 6.929 1.263 41.903", "Si 4.345 5.689 41.867", "Si 5.622 3.474 41.872", "W 1.144 2.364 44.180", "Si 2.430 0.133 44.178", "Si -0.146 4.594 44.178", "W 1.142 2.345 39.577", "Si 2.429 0.196 39.635", "Si -0.050 4.551 39.697", "W 3.051 3.469 41.887", "Si 4.354 1.252 41.869", "Si 1.788 5.704 41.866", "W 4.992 4.586 44.171", "Si 6.277 2.358 44.178", "Si 7.554 0.147 44.171", "Si 0.308 3.476 37.419", "W 6.917 1.253 46.458", "Si 4.354 5.692 46.459", "Si 5.630 3.482 46.459", "W 1.144 2.364 48.740", "Si 2.431 0.135 48.746", "Si -0.143 4.594 48.747", "W 3.069 3.476 51.020", "Si 4.356 1.247 51.020", "Si 1.782 5.705 51.020", "W 4.994 4.587 53.304", "Si 6.281 2.358 53.304", "Si 7.556 0.148 53.304", "W 3.068 3.476 46.458", "Si 4.355 1.247 46.457", "Si 1.781 5.705 46.459", "W 4.994 4.587 48.739", "Si 6.280 2.358 48.745", "Si 7.556 0.148 48.746", "W -0.780 5.698 51.020", "Si 0.507 3.469 51.020", "Si 1.782 1.260 51.020", "W 4.994 0.142 53.304", "Si 2.431 4.580 53.304", "Si 3.707 2.371 53.304", "W -0.782 5.699 46.459", "Si 0.505 3.470 46.463", "Si 1.782 1.258 46.463", "W 4.994 0.142 48.739", "Si 2.431 4.580 48.745", "Si 3.706 2.371 48.745", "W 6.919 1.253 51.020", "Si 4.356 5.692 51.020", "Si 5.632 3.482 51.020", "W 1.144 2.364 53.304", "Si 2.431 0.135 53.304", "Si -0.143 4.593 53.304"], "doped": ["Si -1.917 3.328 7.959", "Si 0.008 4.440 8.719", "Si 0.003 4.435 11.074", "Si 1.926 5.546 11.860", "Si 1.922 5.542 14.217", "Si -3.854 6.652 15.003", "Si -3.858 6.648 17.361", "Si -3.842 6.662 7.960", "Si 1.932 1.106 8.719", "Si 1.927 1.101 11.074", "Si 3.851 2.212 11.860", "Si 3.847 2.208 14.217", "Si -1.929 3.318 15.004", "Si -1.933 3.314 17.361", "Si 1.932 3.329 7.960", "Si 3.857 4.440 8.719", "Si 3.852 4.435 11.074", "Si -1.923 5.545 11.861", "Si -1.928 5.541 14.218", "Si -0.004 6.652 15.003", "Si -0.008 6.648 17.361", "Si 0.008 6.662 7.960", "Si 5.782 1.106 8.719", "Si 5.777 1.101 11.074", "Si 0.002 2.212 11.861", "Si -0.003 2.208 14.217", "Si 1.921 3.319 15.003", "Si 1.917 3.315 17.360", "H -1.917 3.329 6.464", "H -3.842 6.662 6.465", "H 1.932 3.328 6.465", "H 0.008 6.662 6.465", "Si 1.915 1.092 18.146", "Si 1.910 1.089 20.503", "Si 3.834 2.199 21.291", "Si 3.829 2.195 23.649", "Si -1.947 3.310 24.431", "Si -1.954 3.310 26.788", "Si -0.028 4.413 27.580", "Si -0.032 4.411 29.939", "Si 1.879 5.554 30.712", "Si -0.009 4.425 18.146", "Si -0.014 4.421 20.504", "Si 1.910 5.531 21.292", "Si 1.907 5.525 23.650", "Si -3.869 6.639 24.432", "Si -3.873 6.635 26.789", "Si 1.904 1.066 27.585", "Si 1.906 1.047 29.946", "Si 3.822 2.188 30.712", "Si 5.765 1.091 18.148", "Si 5.760 1.086 20.506", "Si -0.016 2.199 21.290", "Si -0.022 2.195 23.647", "Si 1.902 3.301 24.438", "Si 1.895 3.293 26.798", "Si 3.814 4.413 27.576", "Si 3.798 4.412 29.933", "Si -1.973 5.485 30.742", "Si 3.840 4.425 18.146", "Si 3.836 4.421 20.504", "Si -1.939 5.533 21.288", "Si -1.943 5.531 23.644", "Si -0.018 6.639 24.432", "Si -0.020 6.634 26.789", "Si 5.752 1.088 27.565", "Si 5.754 1.097 29.917", "Si -0.006 2.184 30.710", "Si 1.851 5.585 33.069", "Si 3.806 6.618 33.897", "Si 0.001 0.024 36.251", "Si 1.774 1.424 37.126", "Si 3.834 2.169 33.072", "Si -1.906 3.192 33.916", "Si 5.807 2.955 36.281", "Si -1.007 5.412 37.786", "Si -2.014 5.431 33.107", "Si -0.142 6.613 33.854", "Si 3.624 0.226 36.185", "Si 5.619 0.743 37.216", "Si 0.007 2.152 33.064", "Si 1.917 3.355 33.759", "As 2.102 3.604 36.113", "Si 4.319 4.542 37.179", "W 4.987 4.603 39.637", "Si 6.256 2.347 39.604", "Si 7.539 0.150 39.632", "W -0.786 5.703 41.887", "Si 0.512 3.466 41.927", "Si 1.784 1.262 41.903", "W 4.998 0.146 44.164", "Si 2.434 4.585 44.173", "Si 3.711 2.374 44.168", "W 4.995 0.156 39.660", "Si 2.440 4.598 39.551", "Si 3.722 2.387 39.556", "W 6.936 1.269 41.896", "Si 4.350 5.696 41.873", "Si 5.628 3.480 41.879", "W 1.150 2.369 44.177", "Si 2.436 0.138 44.178", "Si -0.140 4.599 44.181", "W 1.139 2.344 39.550", "Si 2.433 0.196 39.629", "Si -0.055 4.558 39.715", "W 3.058 3.472 41.876", "Si 4.358 1.260 41.864", "Si 1.794 5.708 41.870", "W 4.997 4.590 44.168", "Si 6.283 2.362 44.180", "Si 7.561 0.152 44.173", "Si 0.180 3.395 37.437", "W 6.922 1.256 46.457", "Si 4.358 5.695 46.459", "Si 5.634 3.485 46.460", "W 1.146 2.366 48.739", "Si 2.434 0.136 48.747", "Si -0.141 4.596 48.747", "W 3.069 3.476 51.021", "Si 4.356 1.247 51.021", "Si 1.782 5.705 51.021", "W 4.994 4.587 53.304", "Si 6.281 2.358 53.304", "Si 7.556 0.148 53.304", "W 3.073 3.479 46.457", "Si 4.359 1.250 46.458", "Si 1.786 5.708 46.458", "W 4.996 4.589 48.739", "Si 6.283 2.359 48.746", "Si 7.558 0.150 48.746", "W -0.780 5.698 51.021", "Si 0.507 3.469 51.021", "Si 1.782 1.260 51.021", "W 4.994 0.142 53.304", "Si 2.431 4.580 53.304", "Si 3.707 2.371 53.304", "W -0.777 5.702 46.457", "Si 0.510 3.473 46.463", "Si 1.786 1.262 46.464", "W 4.996 0.143 48.738", "Si 2.434 4.582 48.745", "Si 3.709 2.373 48.745", "W 6.919 1.253 51.021", "Si 4.356 5.692 51.021", "Si 5.632 3.482 51.021", "W 1.144 2.364 53.304", "Si 2.431 0.135 53.304", "Si -0.143 4.593 53.304"]}, "notes_on_the_results": {"warnings": ["In r²SCAN the fit leaves WSi₂ under a mean pressure of 7.7 GPa, which can move a misfitting dopant's energy there by tenths of an eV from a relaxed film's."]}, "run_times": ["r²SCAN relaxation in our DFT code, 24 runs (148 atoms): 190 to 345 s each on 16 vCPUs (AMD EPYC, Intel Xeon).", "search of the dopant's sites with the learned potential PET-MAD (148 atoms): 520 s on 16 vCPUs (Intel Xeon).", "r²SCAN single point in our DFT code, 28 runs (148 atoms): 39 to 494 s each on 16 vCPUs (AMD EPYC, Intel Xeon).", "HSE06 single point in our DFT code, 12 runs (148 atoms): 222 to 467 s each on 32 vCPUs (AMD EPYC, Intel Xeon).", "HSE06 single point in our DFT code, 3 runs (148 atoms): 1,277 to 1,825 s each on 60 vCPUs (AMD EPYC, Intel Xeon).", "HSE06 single point in our DFT code, 3 runs (148 atoms): 186 to 226 s each on 16 vCPUs (AMD EPYC).", "r²SCAN relaxation in our DFT code, 4 runs (592 atoms): 791 to 1,907 s each on 60 vCPUs (AMD EPYC, Intel Xeon).", "r²SCAN single point in our DFT code, 4 runs (592 atoms): 526 to 1,070 s each on 60 vCPUs (AMD EPYC, Intel Xeon).", "r²SCAN band edges of a bulk crystal in our DFT code, 2 runs (2 atoms): 5 s each on 16 vCPUs (AMD EPYC).", "HSE06 band edges of a bulk crystal in our DFT code (2 atoms): 7 s on 16 vCPUs (AMD EPYC)."]}